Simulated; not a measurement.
{"formula": "ZrPd9Au2", "space_group": "P4/mmm", "property": "plasma frequency and Fermi velocity", "method": {"name": "r²SCAN", "program": "The DFT code and BoltzTraP2 26.3.1", "known_error": "In our tests on 28 metals, its plasma frequencies missed the measured ones by 13% in the median and were mostly too high, most of all in the magnets Fe and FeSn, at 1.7 and 2.6 times the measured."}, "notes": ["BoltzTraP2 interpolated the bands from 4608 irreducible k-points. The sums over the Fermi surface are at 300 K, without spin–orbit coupling. The plasma frequency is Drude's, unscreened. All electrons are taken to have one mean free path λ, which isn't calculated. Correlations that make electrons heavier are left out."], "values": {"plasma_frequency_eV": 4.02, "rms_fermi_velocity_1e5_m_per_s": 3.7, "resistivity_times_mean_free_path_1e-16_ohm_m2": 14.2, "lowest_plasma_frequency_eV": 3.83, "highest_plasma_frequency_eV": 4.11, "resistivity_times_mean_free_path_along_best_axis_1e-16_ohm_m2": 13.1, "resistivity_times_mean_free_path_along_worst_axis_1e-16_ohm_m2": 14.7}, "structure": {"cell": {"a": 3.979, "c": 11.914}, "sites": [["Zr", "1a", 0, 0, 0], ["Pd", "1c", 0.5, 0.5, 0], ["Pd", "2e", 0, 0.5, 0.5], ["Pd", "2h", 0.5, 0.5, 0.3312], ["Pd", "4i", 0, 0.5, 0.1645], ["Au", "2g", 0, 0, 0.3357]], "relaxed_in": "r²SCAN", "starting_structure": "a calculated one from the Alexandria database"}, "ground_state": {"method": "r²SCAN", "program": "dft", "energy_above_hull_meV_per_atom": 15, "magnetic_order": "none"}, "notes_on_the_results": {"notes": ["The plasma frequency is 4.11 eV in the ab plane and 3.83 along c, with a root mean square of 4.02. On their own k-mesh, these sums have 0.71 states per eV and atom at the Fermi level.", "The resistivity times λ is 14.7 × 10⁻¹⁶ Ω m² in the ab plane and 13.1 along c, with a harmonic mean of 14.2."]}, "run_times": {"this_property": ["r²SCAN single point with band energies (12 atoms, 256 k-points, bands at 50 k-points): 24 s on 4 vCPUs (Intel Xeon).", "r²SCAN single point with band energies, 18 runs (12 atoms, 256 k-points): from 15 s (bands at 270 k-points) to 34 s (bands at 320 k-points) on 16 vCPUs, summing to 7.1 min.", "BoltzTraP2, band interpolation and Boltzmann transport, 5 runs (12 atoms): from 5 s (11 bands, 50 irreducible k-points) to 28 s (12 bands, 1,734 irreducible k-points) on 4 vCPUs (AMD EPYC), summing to 54 s.", "BoltzTraP2, band interpolation and Boltzmann transport (12 atoms, 12 bands, 4,608 irreducible k-points): 1.8 min on 32 vCPUs (Intel Xeon).", "Together these used 3.0 vCPU-hours."]}}